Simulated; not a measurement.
{"formula": "HgSe", "space_group": "F-43m", "property": "sound speeds, the Debye temperature, and rough estimates of the thermal conductivity", "method": {"name": "Christoffel's equation for sound, starting from the crystal as relaxed in revTPSS", "program": "VASP 6.6.1", "run_in": "revTPSS", "by_quantity": ["Debye temperature, longitudinal speed of sound, transverse speed of sound: revTPSS, from the elastic constants"], "in_general": "The elastic constants, from strained cells in the ground state's own method, give the speeds and the Debye temperature. Cahill's model gives the conductivity of a glass, and Slack's formula a rough one for the crystal, with no scattering calculated and the anharmonicity guessed from Poisson's ratio. In our test on 51 measured crystals, with r²SCAN's elastic constants, Slack's was typically off by a factor of 2.6, either way. The ground state's own program gives the stresses. Our own scripts fit the elastic constants to them, and apply the published formulas."}, "structure": {"cell": {"a": 6.196}, "sites": [["Hg", "4a", 0, 0, 0], ["Se", "4c", 0.25, 0.25, 0.25]], "relaxed_in": "revTPSS", "starting_structure": "a measured one from the Crystallography Open Database"}, "values": {"longitudinal_sound_speed_of_a_polycrystal_in_km/s": 2.84, "shear_sound_speed_of_a_polycrystal_in_km/s": 1.29, "Debye_mean_of_the_sound_speeds_in_km/s": 1.43, "highest_sound_speed_in_any_direction_in_km/s": 3.05, "lowest_sound_speed_in_any_direction_in_km/s": 0.92, "acoustic_impedance_of_a_polycrystal_in_MRayl": 22.2, "Debye_temperature_from_the_elastic_constants_in_K": 137, "least_lattice_thermal_conductivity_at_300_K_by_Cahill's_model_in_W/(m_K)": 0.31, "lattice_thermal_conductivity_at_300_K_by_Slack's_formula_in_W/(m_K)": null}, "notes_on_the_results": {"notes": ["Sound, from the elastic constants by VASP's revTPSS: in a polycrystal 2.84 km/s lengthwise and 1.29 in shear, from a bulk modulus of 45.9 GPa, a shear modulus of 12.9 GPa and a density of 7.81 g/cm³. Its acoustic impedance is 22.2 MRayl.", "The three waves' speeds in km/s are 2.65, 1.60 and 1.60 along a. Over all directions they range from 0.92 to 3.05.", "Debye temperature: 137 K, from a mean speed of 1.43 km/s, which is over the single crystal's directions and weights the slowest waves most.", "Cahill's model gives 0.31 W/(m K) at 300 K for the conductivity that its lattice would have as a glass, which is roughly the least that it could have.", "In revTPSS it is a metal, whose electrons carry and scatter heat, so Slack's estimate is left out."]}, "run_times": {"this_calculation": ["The learned potential PET-OMat, finite-difference Hessian to precondition DFT's relaxation, 2 runs (2 atoms): 8 s each on 4 vCPUs (AMD EPYC).", "VASP, revTPSS relaxation in a fixed cell for the elastic constants, 2 runs (2 atoms, 19×19×19 k-mesh, 3 steps): 8.1 to 13 min each on 16 vCPUs (AMD EPYC).", "Together these used 5.6 vCPU-hours."]}}